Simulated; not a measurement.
{"subject": "Diffusion of Zn in place of Al, with one Al vacancy, along the (211) twin boundary of CuAl2 (θ phase)", "series": ["Vacancies, alone or with a guest, diffusing along the (211) twin boundary of CuAl2 (θ phase), in which the moving element changes", "Diffusion of Zn in place of Al, with one Al vacancy, along grain boundaries of CuAl2 (θ phase), in which the boundary changes"], "method": "Plane-wave PAW r²SCAN, at a cutoff of 450 eV, with no spin–orbit coupling, zero-point energy, tunnelling or entropy. The periodic cell has 144 sites and one defect, 8.4 Å from its images. Its size is fixed, as are the atoms at its second boundary, 14.1 Å away. The perfect crystal's cell has 96 sites, and meshes that are about as dense. A learned potential proposed the defect's forms and the hops between them, some of several atoms at once, within about 4.5 Å of the boundary. An optimiser of ours then relaxed on r²SCAN's forces the forms that might be lowest, and the forms and saddles of the lowest routes, aiming at 0.03 eV/Å, on 5 k-points and with a Gaussian smearing of 0.25 eV. Those runs had no spin. Hops in which atoms pass from site to site in a ring round the cell, or that take an antisite about half its width from the rest of the defect, were left out. Each relaxed hop was traced from end to end, in steps that move no atom by more than about 1 Å, so a short one may have no points but its ends and its top. No frequencies were calculated. Each energy is a single point on 27 k-points, with a search for lower electronic states, extrapolated from a smearing of 0.15 eV. There the program solves a few k-points and interpolates to the rest, and the search's trials take a coarser mesh. The other methods are such single points on r²SCAN's deciding structures, on 27 k-points, scaled to their own volume of CuAl2: PBEsol (360 eV, lengths × 1.0011) and RPBE (360 eV, lengths × 1.0199). Lengths, charges and moments are r²SCAN's. A route is a chain of hops that carries Zn on without end, at least partly along the named direction, and its migration barrier is its highest point over that defect's lowest form. A guest and its vacancy or extra atom travel together, within about half the cell's width, so routes on which they part are left out. Of the host's atoms only Al was sent from site to site, so forms and routes with antisites weren't sought, though any that turned up count. They could raise or lower the barrier. Each migration barrier counts from the lowest state in its own cell, so where the boundary binds the mover it can have a higher one than the crystal and still carry more.", "known_errors": "In random cases without a gap, a second search, twice as hard and on another potential, changed the easiest direction's value by 0.03 eV on average (2% of the mean value), and by over 0.1 eV in 4 of 32, and the other direction's by 0.02 eV on average (1% of the mean value), and by over 0.1 eV in 3 of 32. In tests, mostly of metals' grain boundaries, a new search in a cell of about twice the area changed the easiest direction's value by 0.15 eV on average (8% of the mean value), and by over 0.1 eV in 7 of 12, and the other direction's by 0.13 eV on average (6% of the mean value), and by over 0.1 eV in 3 of 11. One ordered boundary or interface at 0 K isn't a real one, which is more disordered and has many routes. ", "lab_check": "Too few measurements could be compared to pass or fail our migration barriers in conducting compounds. The mean error of r²SCAN was 1.56 eV for 3 loosely measured activation energies of guests in films of TiN (205% of their size, with all of ours too high). Such measurements disagree widely, and a film may have open gaps between its grains.", "clean_boundary": {"method": "r²SCAN", "crystal": "θ phase", "disorientation_deg": 68.16, "energy_J_m2": 0.283, "excess_volume_A": -0.0, "work_of_separation_J_m2": 2.2, "roomiest_hole_radius_A": 2.11, "roomiest_hole_radius_in_the_bulk_A": 1.85, "repeat_in_coincidence_cells": 1, "found_by": "A search of 873 trials on interatomic potentials, ranked by the learned PET-MAD, varied the grains' slide, the boundary's number of atoms and its repeat, at the crystal's composition. r²SCAN relaxed the lowest candidates, and this is the lowest of those that ended soundly, or the simplest that ties with it."}, "doubts": ["At the boundary a lone Al vacancy's lowest form has antisites in r²SCAN. Those weren't sought systematically beside the guest, so the pair may be only metastable, and its values don't compare with that vacancy's."], "in_the_perfect_crystal": [{"defect": "Zn in place of Al, with one Al vacancy", "searched": {"PET-MAD": {"starts": 122, "forms": 22, "paths": 75}, "r²SCAN": {"forms": 5, "paths": 6, "further_tops_looked_at": 3}}, "forms": [{"form": "A", "Zn": {"neighbours_A": {"Cu": [2.53, 2.54, 2.54, 2.54], "Al": [2.84, 2.84, 3.1, 3.1, 3.11, 3.11, 3.14, 3.14, 3.22, 3.22]}, "next_atom_beyond_those_A": 4.23, "Voronoi_volume_A3": 17.9, "from_the_nearest_Al_site_A": 0.05, "Bader_charge_e": 0.15}, "emptiest_Al_site_before_it_was_emptied": {"neighbours_A": {"Cu": [2.56, 2.56, 2.56, 2.56], "Al": [2.7, 2.85, 2.85, 3.07, 3.07, 3.07, 3.07, 3.19, 3.19, 3.19, 3.19]}, "next_atom_beyond_those_A": 4.24, "Voronoi_volume_A3": 15.6}, "nearest_atom_to_that_site_now_A": 2.59, "Zn_to_that_A": 2.75, "over_the_lowest_form_eV": {"r²SCAN": 0.0}}, {"form": "B", "Zn": {"neighbours_A": {"Cu": [2.57, 2.57, 2.57, 2.57], "Al": [2.77, 2.83, 2.83, 3.05, 3.05, 3.09, 3.1, 3.18, 3.18, 3.21, 3.22]}, "next_atom_beyond_those_A": 4.22, "Voronoi_volume_A3": 15.8, "from_the_nearest_Al_site_A": 0.01, "Bader_charge_e": -0.03}, "emptiest_Al_site_before_it_was_emptied": {"neighbours_A": {"Cu": [2.56, 2.56, 2.56, 2.56], "Al": [2.7, 2.85, 2.85, 3.07, 3.07, 3.07, 3.07, 3.19, 3.19, 3.19, 3.19]}, "next_atom_beyond_those_A": 4.24, "Voronoi_volume_A3": 15.6}, "nearest_atom_to_that_site_now_A": 2.59, "Zn_to_that_A": 4.88, "over_the_lowest_form_eV": {"r²SCAN": 0.13}}, {"form": "C", "Zn": {"neighbours_A": {"Cu": [2.57, 2.57, 2.58, 2.58], "Al": [2.69, 2.85, 2.85, 3.05, 3.05, 3.05, 3.05, 3.17, 3.17, 3.22, 3.23]}, "next_atom_beyond_those_A": 4.21, "Voronoi_volume_A3": 15.6, "from_the_nearest_Al_site_A": 0.05, "Bader_charge_e": -0.06}, "emptiest_Al_site_before_it_was_emptied": {"neighbours_A": {"Cu": [2.56, 2.56, 2.56, 2.56], "Al": [2.7, 2.85, 2.85, 3.07, 3.07, 3.07, 3.07, 3.19, 3.19, 3.19, 3.19]}, "next_atom_beyond_those_A": 4.24, "Voronoi_volume_A3": 15.6}, "nearest_atom_to_that_site_now_A": 2.59, "Zn_to_that_A": 5.48, "over_the_lowest_form_eV": {"r²SCAN": 0.14}}], "main_hops": [{"hop": 1, "between_forms": ["A", "A"], "atoms_that_move_A": [["Zn", 2.81]], "Zn_at_the_top": {"neighbours_A": {"Al": [2.78, 2.78, 2.78, 2.78, 2.92, 2.92], "Cu": [3.22, 3.22, 3.22, 3.22, 3.22, 3.23, 3.23, 3.23]}, "next_atom_beyond_those_A": 3.72, "Voronoi_volume_A3": 19.8, "Bader_charge_e": 0.04}, "top_over_its_two_ends_eV": {"r²SCAN": [0.43, 0.43]}, "top_over_the_lowest_form_eV": {"r²SCAN": 0.43}}, {"hop": 2, "between_forms": ["C", "one that isn't listed"], "atoms_that_move_A": [["Al", 2.63]], "Al_at_the_top": {"neighbours_A": {"Al": [2.8, 2.8, 2.81, 2.81, 2.93, 2.94], "Cu": [3.19, 3.19, 3.2, 3.2, 3.21, 3.21, 3.21, 3.21]}, "next_atom_beyond_those_A": 3.72, "Voronoi_volume_A3": 19.8, "Bader_charge_e": 0.47}, "top_over_the_lowest_form_eV": {"r²SCAN": 0.64}}, {"hop": 3, "between_forms": ["one that isn't listed", "one that isn't listed"], "atoms_that_move_A": [["Al", 2.63]], "Al_at_the_top": {"neighbours_A": {"Cu": [2.33, 2.33]}, "next_atom_beyond_those_A": 2.77, "Voronoi_volume_A3": 19.0, "Bader_charge_e": 1.24}, "top_over_the_lowest_form_eV": {"r²SCAN": 0.65}}, {"hop": 4, "between_forms": ["C", "B"], "atoms_that_move_A": [["Al", 2.63]], "Al_at_the_top": {"neighbours_A": {"Cu": [2.33, 2.33]}, "next_atom_beyond_those_A": 2.78, "Voronoi_volume_A3": 19.0, "Bader_charge_e": 1.25}, "top_over_its_two_ends_eV": {"r²SCAN": [0.55, 0.56]}, "top_over_the_lowest_form_eV": {"r²SCAN": 0.69}}], "lowest_route_in_any_direction": {"hops_in_a_repeat": 10, "repeat_A": 4.87, "highest_hop": 4, "migration_barrier_eV": {"r²SCAN": 0.69, "PBEsol": 0.62, "RPBE": 0.66}}}], "at_the_boundary": [{"defect": "Zn in place of Al, with one Al vacancy", "searched": {"PET-MAD": {"starts": 700, "forms": 301, "paths": 531}, "r²SCAN": {"forms": 22, "paths": 8, "further_tops_looked_at": 11}}, "forms": [{"form": "A", "Zn": {"height_A": 1.53, "neighbours_A": {"Cu": [2.42, 2.47, 2.49, 2.5], "Al": [2.67, 2.74, 2.77, 2.8, 2.85]}, "next_atom_beyond_those_A": 3.3, "Voronoi_volume_A3": 15.6, "from_the_nearest_Al_site_A": 0.32}, "emptiest_Al_site_before_it_was_emptied": {"height_A": 1.49, "neighbours_A": {"Cu": [2.57, 2.61, 2.64, 2.71], "Al": [2.64, 2.74, 2.86, 2.93, 2.98, 2.99, 3.0, 3.11, 3.2, 3.2]}, "next_atom_beyond_those_A": 3.93, "Voronoi_volume_A3": 15.4}, "nearest_atom_to_that_site_now_A": 2.32, "Zn_to_that_A": 2.67, "over_the_lowest_form_eV": {"r²SCAN": 0.0}}, {"form": "B", "Zn": {"height_A": 0.99, "neighbours_A": {"Cu": [2.47, 2.49, 2.56], "Al": [2.59, 2.68, 2.71, 2.74, 2.91, 3.0, 3.04]}, "next_atom_beyond_those_A": 3.22, "Voronoi_volume_A3": 15.7, "from_the_nearest_Al_site_A": 0.08, "Bader_charge_e": -0.51}, "emptiest_Al_site_before_it_was_emptied": {"height_A": 1.49, "neighbours_A": {"Cu": [2.57, 2.61, 2.64, 2.71], "Al": [2.64, 2.74, 2.86, 2.93, 2.98, 2.99, 3.0, 3.11, 3.2, 3.2]}, "next_atom_beyond_those_A": 3.93, "Voronoi_volume_A3": 15.4}, "nearest_atom_to_that_site_now_A": 2.4, "Zn_to_that_A": 2.92, "over_the_lowest_form_eV": {"r²SCAN": 0.02}}, {"form": "C", "Zn": {"height_A": 0.68, "neighbours_A": {"Cu": [2.46, 2.55, 2.71, 2.72], "Al": [2.56, 2.68, 2.71, 2.78, 3.01, 3.06, 3.18, 3.21, 3.23]}, "next_atom_beyond_those_A": 3.84, "Voronoi_volume_A3": 15.2, "from_the_nearest_Al_site_A": 0.07, "Bader_charge_e": -0.44}, "emptiest_Al_site_before_it_was_emptied": {"height_A": 1.49, "neighbours_A": {"Cu": [2.57, 2.61, 2.64, 2.71], "Al": [2.64, 2.74, 2.86, 2.93, 2.98, 2.99, 3.0, 3.11, 3.2, 3.2]}, "next_atom_beyond_those_A": 3.93, "Voronoi_volume_A3": 15.4}, "nearest_atom_to_that_site_now_A": 2.34, "Zn_to_that_A": 4.47, "over_the_lowest_form_eV": {"r²SCAN": 0.02}}, {"form": "D", "Zn": {"height_A": 0.74, "neighbours_A": {"Cu": [2.48, 2.53, 2.7, 2.74], "Al": [2.59, 2.64, 2.7, 2.78, 2.98, 3.03, 3.12, 3.18]}, "next_atom_beyond_those_A": 3.79, "Voronoi_volume_A3": 15.5, "from_the_nearest_Al_site_A": 0.05, "Bader_charge_e": -0.49}, "emptiest_Al_site_before_it_was_emptied": {"height_A": 1.02, "neighbours_A": {"Cu": [2.46, 2.5, 2.55, 3.09], "Al": [2.7, 2.75, 2.9, 2.91, 2.98]}, "next_atom_beyond_those_A": 3.12, "Voronoi_volume_A3": 16.0}, "nearest_atom_to_that_site_now_A": 2.32, "Zn_to_that_A": 3.18, "over_the_lowest_form_eV": {"r²SCAN": 0.18}}, {"form": "E", "Zn": {"height_A": 0.77, "neighbours_A": {"Cu": [2.46, 2.58, 2.78, 2.87], "Al": [2.56, 2.7, 2.83, 2.95, 3.02, 3.04, 3.08, 3.16]}, "next_atom_beyond_those_A": 3.97, "Voronoi_volume_A3": 17.6, "from_the_nearest_Al_site_A": 0.17, "Bader_charge_e": -0.32}, "emptiest_Al_site_before_it_was_emptied": {"height_A": 1.36, "neighbours_A": {"Cu": [2.51, 2.59, 2.6], "Al": [2.75, 2.83, 2.89, 2.91, 2.94, 3.04, 3.04, 3.06]}, "next_atom_beyond_those_A": 3.24, "Voronoi_volume_A3": 16.5}, "nearest_atom_to_that_site_now_A": 2.6, "Zn_to_that_A": 2.6, "over_the_lowest_form_eV": {"r²SCAN": 0.31}}, {"form": "F", "Zn": {"height_A": 1.02, "neighbours_A": {"Cu": [2.48, 2.49, 2.53], "Al": [2.61, 2.69, 2.72, 2.72, 2.91, 3.01]}, "next_atom_beyond_those_A": 3.16, "Voronoi_volume_A3": 15.8, "from_the_nearest_Al_site_A": 0.11}, "emptiest_Al_site_before_it_was_emptied": {"height_A": 1.36, "neighbours_A": {"Cu": [2.51, 2.59, 2.6], "Al": [2.75, 2.83, 2.89, 2.91, 2.94, 3.04, 3.04, 3.06]}, "next_atom_beyond_those_A": 3.24, "Voronoi_volume_A3": 16.5}, "nearest_atom_to_that_site_now_A": 2.58, "Zn_to_that_A": 2.95, "over_the_lowest_form_eV": {"r²SCAN": 0.38}}, {"form": "G", "Zn": {"height_A": 1.34, "neighbours_A": {"Cu": [2.51, 2.63, 2.63], "Al": [2.73, 2.74, 2.82, 2.83, 2.86, 3.02, 3.08]}, "next_atom_beyond_those_A": 3.25, "Voronoi_volume_A3": 16.5, "from_the_nearest_Al_site_A": 0.08, "Bader_charge_e": -0.21}, "emptiest_Al_site_before_it_was_emptied": {"height_A": 1.02, "neighbours_A": {"Cu": [2.45, 2.49, 2.52], "Al": [2.7, 2.73, 2.74, 2.8, 2.94, 2.98, 3.04, 3.07]}, "next_atom_beyond_those_A": 3.17, "Voronoi_volume_A3": 15.2}, "nearest_atom_to_that_site_now_A": 2.4, "Zn_to_that_A": 2.94, "over_the_lowest_form_eV": {"r²SCAN": 0.38}}], "main_hops": [{"hop": 1, "between_forms": ["G", "F"], "atoms_that_move_A": [["Zn", 2.94]], "Zn_at_the_top": {"height_A": 0.21, "neighbours_A": {"Cu": [2.38, 2.56, 2.82], "Al": [2.54, 2.61, 2.66, 2.95]}, "next_atom_beyond_those_A": 3.23, "Voronoi_volume_A3": 18.6, "Bader_charge_e": -0.31}, "top_over_its_two_ends_eV": {"r²SCAN": [0.25, 0.25]}, "top_over_the_lowest_form_eV": {"r²SCAN": 0.63}}, {"hop": 2, "between_forms": ["G", "one that isn't listed"], "atoms_that_move_A": [["Al", 2.85]], "Al_at_the_top": {"height_A": 0.64, "neighbours_A": {"Cu": [2.4, 2.42, 2.56], "Zn": [2.42], "Al": [2.62, 2.73]}, "next_atom_beyond_those_A": 3.1, "Voronoi_volume_A3": 17.7, "Bader_charge_e": 1.05}, "top_over_the_lowest_form_eV": {"r²SCAN": 0.71}}, {"hop": 3, "between_forms": ["D", "one that isn't listed"], "atoms_that_move_A": [["Al", 2.37]], "Al_at_the_top": {"height_A": 0.11, "neighbours_A": {"Cu": [2.41], "Zn": [2.49], "Al": [2.63, 2.87, 2.9]}, "next_atom_beyond_those_A": 3.07, "Voronoi_volume_A3": 19.1, "Bader_charge_e": 0.71}, "top_over_the_lowest_form_eV": {"r²SCAN": 0.71}}, {"hop": 4, "between_forms": ["F", "one that isn't listed"], "atoms_that_move_A": [["Al", 2.64]], "Al_at_the_top": {"height_A": 0.86, "neighbours_A": {"Cu": [2.41], "Zn": [2.5]}, "next_atom_beyond_those_A": 2.77, "Voronoi_volume_A3": 18.9}, "top_over_the_lowest_form_eV": {"r²SCAN": 0.72}}, {"hop": 5, "between_forms": ["D", "E"], "atoms_that_move_A": [["Al", 2.82]], "Al_at_the_top": {"height_A": 0.9, "neighbours_A": {"Cu": [2.36], "Zn": [2.57], "Al": [2.71, 2.77, 2.83, 2.85, 3.0]}, "next_atom_beyond_those_A": 3.19, "Voronoi_volume_A3": 19.6, "Bader_charge_e": 0.67}, "top_over_its_two_ends_eV": {"r²SCAN": [0.55, 0.42]}, "top_over_the_lowest_form_eV": {"r²SCAN": 0.73}}], "lowest_route_along_[01-1]": {"hops_in_a_repeat": 8, "repeat_A": {"[01-1]": 0.84, "normal to [01-1]": 4.8}, "highest_hop": 5, "migration_barrier_eV": {"r²SCAN": 0.73, "PBEsol": 0.69, "RPBE": 0.62}}, "lowest_route_along_the_normal_to_[01-1]": {"hops_in_a_repeat": 8, "repeat_A": {"[01-1]": 0.84, "normal to [01-1]": 4.8}, "highest_hop": 5, "migration_barrier_eV": {"r²SCAN": 0.73, "PBEsol": 0.69, "RPBE": 0.62}}}], "result": {"in the perfect crystal": {"migration_barrier_eV": {"r²SCAN": 0.69, "PBEsol": 0.62, "RPBE": 0.66}}, "along [01-1]": {"migration_barrier_eV": {"r²SCAN": 0.73, "PBEsol": 0.69, "RPBE": 0.62}}, "along the normal to [01-1]": {"migration_barrier_eV": {"r²SCAN": 0.73, "PBEsol": 0.69, "RPBE": 0.62}}, "segregation_energy_eV_negative_if_bound": {"r²SCAN": -0.63, "PBEsol": -0.65, "RPBE": -0.5}, "easiest_top_over_the_lowest_state_in_the_perfect_crystal_eV": {"r²SCAN": 0.09, "PBEsol": 0.04, "RPBE": 0.13}, "easiest_direction_less_the_perfect_crystal_eV": {"r²SCAN": 0.04, "PBEsol": 0.07, "RPBE": -0.04}, "agreement": "In PBEsol the migration barrier is higher along the boundary. In r²SCAN and RPBE the difference is within 0.05 eV of zero. They span 0.11 eV, or 157% of the largest.", "with_the_segregation_energy_counted": {"about": "That difference plus the segregation energy is the change in the activation energy of the flux that this defect carries, while it's dilute and in equilibrium with the perfect crystal. A strongly bound one soon fills its sites, and then gains less. Another defect may carry more.", "easiest_direction_less_the_perfect_crystal_eV": {"r²SCAN": -0.6, "PBEsol": -0.58, "RPBE": -0.53}, "agreement": "The methods agree on the sign. In r²SCAN, PBEsol and RPBE that flux has a lower activation energy along the boundary. They span 0.07 eV, or 12% of the largest."}, "log10_rates": {"about": "The common logarithm of (kT/h) exp(−E/kT), per second, with that migration barrier as E. The prefactor is assumed, and entropies and correlation are left out, so it may be off by a few powers of ten. It's for a defect that is already there.", "at_100_C": {"easiest direction": {"r²SCAN": 3.0, "PBEsol": 3.6, "RPBE": 4.5, "spread": 1.5}, "perfect crystal": {"r²SCAN": 3.6, "PBEsol": 4.5, "RPBE": 4.0, "spread": 0.9}}, "at_400_C": {"easiest direction": {"r²SCAN": 7.7, "PBEsol": 8.0, "RPBE": 8.5, "spread": 0.8}, "perfect crystal": {"r²SCAN": 8.0, "PBEsol": 8.5, "RPBE": 8.2, "spread": 0.5}}}}, "structures": {"of": "Zn in place of Al, with one Al vacancy, at the boundary, relaxed in r²SCAN", "cell_A": [[6.8402, -4.8015, 0.0], [1.689, 9.603, 0.0], [0.0, 0.0, 28.1067]], "boundary_at_z_A": 14.05, "symbols": "Cu Cu Cu Cu Cu Cu Cu Cu Al Al Al Al Al Al Al Al Al Al Al Al Al Al Al Al Cu Cu Cu Cu Cu Cu Cu Cu Cu Cu Cu Cu Cu Cu Cu Cu Cu Cu Cu Cu Cu Cu Cu Cu Cu Cu Cu Cu Cu Cu Cu Cu Cu Cu Cu Cu Cu Cu Cu Cu Al Al Al Al Al Al Al Al Al Al Al Al Al Al Al Al Al Al Al Al Al Al Al Al Al Al Al Al Al Al Al Al Al Al Al Al Al Al Al Al Al Al Al Al Al Al Al Al Al Al Al Al Al Al Al Al Al Al Al Al Al Al Al Al Al Al Al Al Al Al Al Al Al Al Al Al Al Al Zn", "lowest_form_A": [[1.46, 2.08, 0.71], [7.63, 3.55, 1.82], [1.59, 2.34, 26.37], [3.09, 0.71, 27.65], [2.31, 6.88, 0.71], [8.48, 8.35, 1.82], [2.43, 7.14, 26.37], [3.93, 5.51, 27.65], [5.3, 4.05, 1.02], [6.82, 1.18, 1.32], [2.38, 4.43, 1.5], [3.8, 1.88, 1.7], [5.43, 0.67, 26.75], [0.71, 0.08, 27.03], [3.82, 3.08, 27.09], [7.02, 2.82, 27.39], [6.14, 8.85, 1.02], [7.67, 5.98, 1.32], [3.22, 9.23, 1.5], [4.64, 6.68, 1.7], [6.27, 5.47, 26.75], [1.55, 4.88, 27.03], [4.67, 7.88, 27.09], [7.87, 7.62, 27.39], [5.32, 0.3, 3.06], [3.8, 1.76, 4.25], [2.29, 3.22, 5.42], [8.48, 4.7, 6.58], [6.14, 1.37, 7.74], [4.63, 2.85, 8.9], [3.15, 4.3, 10.11], [0.8, 0.97, 11.3], [6.96, 2.47, 12.34], [5.47, 4.1, 13.6], [7.09, 2.7, 14.75], [0.91, 1.19, 15.86], [3.22, 4.48, 17.1], [4.74, 3.01, 18.28], [6.26, 1.56, 19.43], [0.06, 0.09, 20.61], [2.41, 3.43, 21.78], [3.92, 1.96, 22.95], [5.4, 0.53, 24.16], [7.75, 3.89, 25.31], [6.17, 5.1, 3.06], [4.65, 6.56, 4.25], [3.13, 8.02, 5.42], [9.33, 9.5, 6.58], [6.98, 6.17, 7.76], [5.47, 7.65, 8.92], [3.97, 9.1, 10.12], [1.61, 5.72, 11.29], [7.82, 7.36, 12.34], [6.32, 8.9, 13.58], [7.86, 7.44, 14.76], [1.76, 6.01, 15.8], [4.08, 9.29, 17.11], [5.59, 7.84, 18.3], [7.09, 6.37, 19.45], [0.9, 4.9, 20.61], [3.25, 8.23, 21.78], [4.75, 6.76, 22.95], [6.24, 5.33, 24.16], [8.6, 8.69, 25.31], [1.46, 2.06, 3.27], [3.84, 4.23, 3.68], [6.15, 2.61, 3.71], [8.47, 4.71, 4.02], [5.3, 0.23, 5.62], [7.64, 2.38, 5.94], [2.31, 0.76, 6.08], [4.65, 2.91, 6.36], [2.29, 3.16, 7.98], [3.79, 0.52, 8.31], [6.97, 3.7, 8.38], [0.8, 1.03, 8.73], [6.13, 1.32, 10.28], [0.81, 3.45, 10.61], [3.18, 1.82, 10.76], [5.48, 4.02, 11.04], [3.14, 4.16, 12.66], [7.87, 4.77, 13.03], [4.72, 1.72, 13.04], [1.54, 2.08, 13.41], [3.27, 0.73, 15.07], [4.74, 2.91, 15.74], [7.1, 2.69, 17.27], [4.76, 0.54, 17.66], [2.4, 2.15, 17.75], [0.06, 0.04, 18.06], [3.24, 4.56, 19.65], [0.9, 2.43, 19.97], [6.24, 4.03, 20.1], [3.9, 1.88, 20.4], [6.26, 1.65, 22.0], [4.75, 4.29, 22.34], [1.57, 1.11, 22.4], [7.74, 3.79, 22.75], [2.42, 3.49, 24.31], [7.74, 1.41, 24.6], [5.37, 3.0, 24.81], [3.07, 0.8, 25.09], [2.3, 6.86, 3.27], [4.69, 9.03, 3.68], [7.0, 7.41, 3.72], [9.32, 9.52, 4.01], [6.14, 5.03, 5.62], [8.48, 7.18, 5.94], [3.15, 5.56, 6.07], [5.49, 7.71, 6.37], [3.13, 7.96, 7.98], [4.63, 5.32, 8.3], [7.82, 8.5, 8.38], [1.64, 5.82, 8.72], [6.98, 6.14, 10.3], [1.65, 8.23, 10.59], [4.0, 6.62, 10.77], [6.3, 8.82, 11.03], [3.97, 8.98, 12.7], [8.8, 9.64, 13.46], [5.58, 6.54, 13.04], [2.41, 6.81, 13.31], [4.1, 5.54, 15.08], [2.58, 8.38, 15.38], [6.99, 5.12, 15.57], [5.59, 7.71, 15.74], [7.92, 7.5, 17.31], [5.52, 5.35, 17.74], [3.24, 6.95, 17.73], [0.91, 4.85, 18.04], [4.1, 9.37, 19.66], [1.76, 7.22, 19.97], [7.08, 8.84, 20.11], [4.74, 6.68, 20.4], [7.1, 6.45, 22.01], [5.6, 9.09, 22.35], [2.41, 5.9, 22.4], [8.59, 8.59, 22.75], [3.26, 8.3, 24.32], [8.59, 6.21, 24.6], [6.21, 7.8, 24.81], [3.91, 5.6, 25.09], [1.47, 3.61, 15.59]], "top_of_the_easiest_route_A": [[1.46, 2.08, 0.71], [7.63, 3.55, 1.82], [1.59, 2.34, 26.37], [3.09, 0.71, 27.65], [2.31, 6.88, 0.71], [8.48, 8.35, 1.82], [2.43, 7.14, 26.37], [3.93, 5.51, 27.65], [5.3, 4.05, 1.02], [6.82, 1.18, 1.32], [2.38, 4.43, 1.5], [3.8, 1.88, 1.7], [5.43, 0.67, 26.75], [0.71, 0.08, 27.03], [3.82, 3.08, 27.09], [7.02, 2.82, 27.39], [6.14, 8.85, 1.02], [7.67, 5.98, 1.32], [3.22, 9.23, 1.5], [4.64, 6.68, 1.7], [6.27, 5.47, 26.75], [1.55, 4.88, 27.03], [4.67, 7.88, 27.09], [7.87, 7.62, 27.39], [5.32, 0.29, 3.06], [3.79, 1.74, 4.24], [2.27, 3.19, 5.41], [8.46, 4.67, 6.57], [6.11, 1.33, 7.72], [4.61, 2.81, 8.9], [3.1, 4.24, 10.1], [0.76, 0.87, 11.24], [6.83, 2.36, 12.41], [5.6, 4.18, 13.67], [7.19, 2.78, 14.81], [0.92, 1.25, 15.93], [3.26, 4.51, 17.12], [4.78, 3.06, 18.3], [6.29, 1.6, 19.46], [0.09, 0.13, 20.61], [2.43, 3.46, 21.79], [3.93, 1.98, 22.96], [5.41, 0.54, 24.17], [7.76, 3.9, 25.31], [6.16, 5.09, 3.06], [4.64, 6.55, 4.24], [3.12, 8.0, 5.41], [9.3, 9.47, 6.56], [6.96, 6.12, 7.75], [5.44, 7.58, 8.92], [3.96, 9.03, 10.11], [1.57, 5.71, 11.23], [7.79, 7.25, 12.3], [6.36, 8.95, 13.55], [7.95, 7.57, 14.78], [1.83, 6.01, 15.82], [4.12, 9.33, 17.1], [5.62, 7.87, 18.3], [7.13, 6.41, 19.47], [0.93, 4.93, 20.62], [3.27, 8.26, 21.78], [4.77, 6.79, 22.96], [6.26, 5.35, 24.17], [8.6, 8.7, 25.31], [1.44, 2.04, 3.26], [3.84, 4.22, 3.68], [6.14, 2.6, 3.71], [8.47, 4.7, 4.01], [5.27, 0.19, 5.61], [7.62, 2.34, 5.94], [2.28, 0.73, 6.07], [4.62, 2.88, 6.35], [2.26, 3.11, 7.96], [3.77, 0.46, 8.29], [6.94, 3.65, 8.36], [0.78, 0.97, 8.7], [6.11, 1.3, 10.25], [0.8, 3.37, 10.53], [3.16, 1.75, 10.72], [5.38, 3.94, 11.11], [3.76, 2.8, 13.15], [7.91, 4.66, 13.01], [3.29, 0.8, 15.02], [1.83, 3.55, 15.32], [6.2, 0.44, 15.47], [4.83, 2.94, 15.77], [7.16, 2.74, 17.33], [4.76, 0.59, 17.7], [2.44, 2.2, 17.75], [0.1, 0.1, 18.07], [3.28, 4.59, 19.67], [0.94, 2.46, 19.98], [6.27, 4.07, 20.12], [3.93, 1.92, 20.41], [6.28, 1.68, 22.02], [4.77, 4.32, 22.35], [1.59, 1.13, 22.41], [7.76, 3.81, 22.75], [2.43, 3.51, 24.33], [7.75, 1.42, 24.6], [5.38, 3.02, 24.82], [3.08, 0.81, 25.08], [2.29, 6.84, 3.26], [4.68, 9.02, 3.68], [6.99, 7.4, 3.71], [9.31, 9.5, 4.01], [6.12, 5.0, 5.62], [8.46, 7.14, 5.94], [3.13, 5.53, 6.06], [5.47, 7.67, 6.37], [3.11, 7.91, 7.96], [4.6, 5.26, 8.3], [7.78, 8.46, 8.36], [1.61, 5.78, 8.7], [6.94, 6.03, 10.29], [1.59, 8.16, 10.58], [3.96, 6.54, 10.78], [6.32, 8.75, 11.0], [3.99, 8.94, 12.69], [8.86, 9.4, 13.03], [5.57, 6.55, 13.04], [2.39, 6.7, 13.29], [4.16, 5.57, 15.1], [2.68, 8.41, 15.33], [7.08, 5.21, 15.58], [5.64, 7.78, 15.76], [7.97, 7.58, 17.32], [5.57, 5.4, 17.74], [3.27, 7.01, 17.74], [0.95, 4.9, 18.05], [4.12, 9.41, 19.67], [1.79, 7.25, 19.98], [7.11, 8.88, 20.12], [4.76, 6.72, 20.41], [7.12, 6.48, 22.02], [5.61, 9.12, 22.36], [2.44, 5.93, 22.41], [8.61, 8.61, 22.76], [3.27, 8.31, 24.32], [8.59, 6.21, 24.6], [6.22, 7.82, 24.82], [3.92, 5.61, 25.09], [1.39, 1.84, 13.42]]}, "run_times": ["search for forms and paths on the learned potential PET-MAD (143 atoms): 3,380 s on 16 vCPUs (AMD EPYC).", "r²SCAN relaxations of forms, paths and saddles in the DFT code, 12 runs (143 atoms): 18 to 82 s each on one H100.", "force constants on the learned potential PET-MAD, from which DFT's optimiser starts, 11 runs (143 atoms): 40 to 238 s each on 8 vCPUs (AMD EPYC, Intel Xeon).", "search for forms and paths on the learned potential PET-MAD, 11 runs (95 to 143 atoms): 2 to 644 s each on 8 vCPUs (AMD EPYC, Intel Xeon).", "r²SCAN single point, with a search for lower electronic states, in the DFT code, 12 runs (143 atoms): 33 to 52 s each on one H100.", "PBEsol stresses of the perfect crystal, for its lattice, in the DFT code (6 atoms): 51 s on 16 vCPUs (AMD EPYC).", "PBEsol single point, with a search for lower electronic states, in the DFT code, 4 runs (143 atoms): 19 to 21 s each on one H100.", "RPBE stresses of the perfect crystal, for its lattice, in the DFT code (6 atoms): 49 s on 16 vCPUs (AMD EPYC).", "RPBE single point, with a search for lower electronic states, in the DFT code, 4 runs (143 atoms): 18 to 25 s each on one H100.", "r²SCAN single point, with a search for lower electronic states, in the DFT code (144 atoms): 30 s on one H200.", "PBEsol single point, with a search for lower electronic states, in the DFT code (144 atoms): 15 s on one H200.", "RPBE single point, with a search for lower electronic states, in the DFT code (144 atoms): 20 s on one H200.", "r²SCAN relaxations of forms, paths and saddles in the DFT code, 13 runs (95 atoms): 123 to 367 s each on 8 vCPUs (AMD EPYC 9755).", "r²SCAN single point, with a search for lower electronic states, in the DFT code, 8 runs (95 to 96 atoms): 247 to 498 s each on 8 vCPUs (AMD EPYC, AMD EPYC 9755).", "PBEsol single point, with a search for lower electronic states, in the DFT code, 4 runs (95 to 96 atoms): 120 to 206 s each on 8 vCPUs (AMD EPYC, AMD EPYC 9755).", "RPBE single point, with a search for lower electronic states, in the DFT code, 4 runs (95 to 96 atoms): 129 to 228 s each on 8 vCPUs (AMD EPYC, AMD EPYC 9755)."]}